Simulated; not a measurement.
{"formula": "TlCu4F7", "space_group": "Immm", "property": "relaxed structure and formation energy", "method": {"name": "r²SCAN+U (U = 3 eV on Cu)", "program": "our DFT code", "known_error": "On oxides, oxysalts and halides of mono- and divalent Cu in our tests, each left out of the fit of its elements' energies, it missed measured formation enthalpies by 0.02 eV per atom on average. Its competing phases and elements may have used any of our builds. Put on one zero, their energies agreed within 0.13 meV per atom in nine of ten, but about one magnetic run in fifty ended in another state."}, "notes": ["The values with spin–orbit coupling rest on a further run, with no atom moved and the spins started along c. All the others leave it out. In our tests on six compounds, our DFT code and VASP differed by 0.01 eV per atom on average in the coupling's effect on the formation energy.", "The hull is built from a list of measured and predicted phases of these elements, in the same method. Most of those were relaxed by a learned potential and then loosely by DFT, which in a few left the potential's cell as it was.", "The energies of the metals with a U, and of O₂, F₂ and Cl₂, each have a shift that is fitted to measured formation enthalpies.", "The states at the Fermi level are averaged over about 0.1 eV.", "A label such as Cu1 counts that element's sites, in the structure's order.", "The formation energy is relative to hcp Tl, Cu's fitted energy and F₂'s fitted energy.", "Our list of phases has no other structure of this formula, so none was compared.", "r²SCAN+U can choose the wrong magnetic order, or give one to a crystal that really has none."], "caution": "Some of these results are doubtful; see the notes after them.", "structure": {"cell": {"a": 4.183, "b": 4.702, "c": 16.181}, "sites": [["Tl", "2a", 0, 0, 0], ["Cu", "4i", 0, 0, 0.3819], ["Cu", "4j", 0.5, 0, 0.2437], ["F", "2c", 0.5, 0.5, 0], ["F", "4i", 0, 0, 0.2557], ["F", "4j", 0.5, 0, 0.1249], ["F", "4j", 0.5, 0, 0.3655]], "relaxed_in": "r²SCAN+U (U = 3 eV on Cu)", "before_relaxation": {"source": "a calculated one from the Alexandria database", "space_group": "Imm2", "cell": {"a": 4.171, "b": 16.122, "c": 5.088}, "sites": [["Tl", "2a", 0, 0, 0], ["Cu", "4d", 0, 0.2611, 0.4733], ["Cu", "4d", 0, 0.381, 0.9877], ["F", "2b", 0, 0.5, 0.9554], ["F", "4d", 0, 0.1374, 0.4748], ["F", "4d", 0, 0.2543, 0.9754], ["F", "4d", 0, 0.3798, 0.4552]]}}, "values": {"formation_energy_eV_per_atom": -1.639, "energy_above_hull_meV_per_atom": 107, "band_gap_eV": 0.0, "states_at_fermi_level_per_eV_per_atom": 0.38, "unenhanced_sommerfeld_coefficient_mJ_per_K2_per_mol_of_atoms": 0.9, "density_g_per_cm3": 6.17, "volume_Å3_per_atom": 13.26, "magnetic_order": "ferromagnetic", "kind_of_order_is_decided_in_this_method": false, "net_moment_μB_per_formula_unit": 2.0, "formation_energy_with_spin_orbit_eV_per_atom": -1.622, "band_gap_with_spin_orbit_eV": 0.0, "states_at_fermi_level_with_spin_orbit_per_eV_per_atom": 0.38, "dimensions_of_bonding": 3, "is_polar": false, "nearest_neighbours_Å": {"Cu–F": 1.91, "Tl–F": 2.91}, "neighbours": {"Tl": "12 F (4 at 2.91, 4 at 3.15 and 4 at 3.20 Å) [TlF₁₂ cuboctahedron]", "Cu1 and Cu2": "6 F at 1.91 to 2.35 Å [CuF₆ octahedron, uneven bonds, angles 83 to 97°]", "F1": "2 Cu at 1.91 Å (180° apart) and 4 Tl at 3.15 Å", "F2": "5 Cu (1 at 2.04, 2 at 2.10 and 2 at 2.35 Å)", "F3": "3 Cu (1 at 1.92 and 2 at 2.35 Å) and 2 Tl at 2.91 Å", "F4": "3 Cu (1 at 1.97 and 2 at 2.11 Å) and 2 Tl at 3.20 Å"}, "shortest_distances_of_other_pairs_Å": {"Cu–Cu": 3.06, "Tl–Cu": 3.68}, "lowest_mixture_of_other_formulas": [{"formula": "CuF2", "space_group": "P2_1/c", "share_of_atoms": 0.5, "formation_energy_eV_per_atom": -1.878, "structure_is_from": "the Materials Project"}, {"formula": "TlCuF3", "space_group": "I4/mcm", "share_of_atoms": 0.417, "formation_energy_eV_per_atom": -1.937, "structure_is_from": "our own calculations"}, {"formula": "Cu", "share_of_atoms": 0.083}], "energy_above_that_mixture_meV_per_atom": 107}, "notes_on_the_results": {"notes": ["DFT reaches this structure both by itself and after a learned potential has taken the relaxation's first steps. No distortion of lower symmetry was looked for, except any that an order of spins or orbitals brings, so the crystal may be unstable against one.", "The crystal's relaxation began in space group Imm2 with 12 atoms in the primitive cell, and ended within 0.03 Å of the higher symmetry of space group Immm.", "Through its 12 F, Tl shares faces with 4 Tl and 8 Cu, and corners with 4 Tl and 8 Cu. Through its 6 F, Cu1 shares faces with 4 Tl, edges with 4 Cu, and corners with 5 Cu (Cu–F–Cu 166 to 180°). Through its 6 F, Cu2 shares edges with 8 Cu, and corners with 4 Tl and 4 Cu (Cu–F–Cu 169 to 180°).", "The lowest calculated mixture of competing phases rests on the fitted energy of Cu, with which that metal's compounds are usually off by 0.1 eV for each of its atoms, and seldom by over 0.3. Alloys and other metal-rich compounds of Cu are left out in r²SCAN+U, and one of them might lower the mixture.", "The magnetic order is undecided, since the lowest states are too close to rank with confidence.", "Occupations of the d shells' natural orbitals, out of 1 for each spin, with U = 3 eV on Cu: Cu2, majority 1.00 × 4, 0.99 and minority 1.00 × 3, 0.99, 0.57; Cu1, majority 1.00 × 4, 0.99 and minority 1.00 × 3, 0.99, 0.60.", "The electrons with a U may settle in several states, and this is the lowest that a search found in this cell.", "The crystal comes out as a metal with its U, which suits insulators: a U favours moments, and an order of charges or orbitals that would open a gap can be missed."]}, "run_times": {"relaxation_and_ground_state": ["The learned potential PET-MAD, first guess at the structure, which DFT may not use (12 atoms): 17 s on 4 vCPUs (Intel Xeon).", "Our DFT code, r²SCAN+U single point, 15 runs (12 atoms): from 17 s (36 k-points, spin-polarised, light settings) to 53 s (200 k-points, spin-polarised, light settings) on 4 vCPUs (Intel Xeon), summing to 8.5 min.", "Our DFT code, r²SCAN+U single point, 23 runs (spin-polarised, light settings): from 13 s (12 atoms, 200 k-points) to 77 s (24 atoms, 100 k-points) on 16 vCPUs (Intel Xeon), summing to 10 min.", "Our DFT code, r²SCAN+U search for the lowest filling of the orbitals, 3 runs (12 atoms, 15 k-points, spin-polarised, light settings): 35 to 93 s each on 4 vCPUs (Intel Xeon), summing to 3.1 min.", "Our DFT code, r²SCAN+U relaxation, 17 runs (spin-polarised): from 14 s (12 atoms, 100 k-points, 2 steps) to 84 s (24 atoms, 140 k-points, 6 steps) on 16 vCPUs (Intel Xeon), summing to 14 min.", "Our DFT code, r²SCAN+U single point with band energies, 2 runs (12 atoms, 576 k-points, spin-polarised): 52 s (bands at 26 k-points) and 69 s (bands at 229 k-points) on 16 vCPUs (Intel Xeon).", "Our DFT code, r²SCAN+U single point with density of states (12 atoms, 144 k-points, 1,152-point k-mesh for the density of states, spin-polarised): 41 s on 16 vCPUs (Intel Xeon).", "Our DFT code, r²SCAN+U+SOC single point with density of states (12 atoms, 144 k-points, 1,152-point k-mesh for the density of states): 4.9 min on 16 vCPUs (Intel Xeon).", "Together these used 9.3 vCPU-hours."]}}